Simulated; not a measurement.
{"formula": "Ba6Pd2Au", "space_group": "C2/m", "property": "magnetic ground state among collinear orders", "method": {"name": "r²SCAN+rVV10", "program": "dft", "known_error": "On metals with no moment on V to Ni or in an f shell in our tests, it told rightly whether a magnet has a net moment or is an antiferromagnet in 4 of 7, gave moments to 7 of 18 that have no magnetic order, and made weak magnets' moments several times too large. Its competing phases and elements may have used one too. Put on one zero, their energies agreed within 0.13 meV per atom in nine of ten, but about one magnetic run in fifty ended in another state."}, "notes": ["The values with spin–orbit coupling rest on a further run, with no atom moved and the spins started along c. All the others leave it out.", "The polarisation is averaged over about 0.1 eV."], "caution": "Some of these results are doubtful; see the notes after them.", "structure": {"cell": {"a": 19.842, "b": 4.619, "c": 9.064, "beta": 101.12}, "sites": [["Ba", "4i", 0.1662, 0, 0.0972], ["Ba", "4i", 0.1706, 0, 0.5748], ["Ba", "4i", 0.4944, 0, 0.7482], ["Pd", "4i", 0.3334, 0, 0.6657], ["Au", "2a", 0, 0, 0]], "relaxed_in": "r²SCAN+rVV10", "starting_structure": "a calculated one from the Alexandria database"}, "values": {"magnetic_order": "ferromagnetic", "kind_of_order_is_decided_in_this_method": false, "net_moment_μB_per_formula_unit": 0.59, "magnetisation_T": 0.017, "spin_polarisation_at_fermi_level_percent": 27, "with_spin_orbit": {"net_spin_moment_μB_per_formula_unit": 0.47}, "without_it_on_the_same_k_points": {"net_spin_moment_μB_per_formula_unit": 0.45}, "list_of_orders": [{"order": "parallel spins", "energy_meV_per_magnetic_atom": 0}, {"order": "no moments", "energy_meV_per_magnetic_atom": 11.9}]}, "ground_state": {"method": "r²SCAN+rVV10", "program": "dft", "energy_above_hull_meV_per_atom": 8}, "notes_on_the_results": {"notes": ["By their coarse meshes of k-points, the list's energies can be several meV off.", "The magnetic order is undecided, since no order with opposed spins was tried. The values are for parallel spins. The moment lies between the atoms. DFT often gives a metal weak moments that the real one lacks, so this one's may not be real.", "This is the lowest state found from two collinear starts. The list's distances and energies, per Pd or Au atom, are from rougher runs with fewer k-points, on the structure relaxed from parallel spins. With the two compared states relaxed and with the full k-points, the best other state lies 7.9 meV per Pd or Au atom higher. Most of the moment lies outside the spheres of the atoms that count as magnetic, so these energies aren't couplings between those atoms' spins."]}}